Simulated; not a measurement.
{"formula": "Ba6Sr2Ir", "space_group": "Immm", "property": "magnetic moments under pressure", "method": {"name": "r²SCAN, from cells of slightly less and more volume with the shape and atoms relaxed, at 0 K", "program": "dft", "known_error": "In our tests of r²SCAN on three strongly magnetic metals, the net moment's fall with pressure was within 12% of the measured one in two of them, but three times too small in YFe₂, and in 29 crystals whose d ln m/d ln V was 1 or more, another meta-GGA found no magnetic order in half, and typically differed by a factor of two in the rest."}, "notes": ["The values leave out spin–orbit coupling.", "The remaining notes are on the crystal's structure and ground state.", "r²SCAN can give a metal moments that are too large, or that the real one lacks, and can choose the wrong order."], "caution": "Some of these results are doubtful; see the notes after them.", "structure": {"cell": {"a": 9.047, "b": 9.074, "c": 12.671}, "sites": [["Ba", "4i", 0, 0, 0.2397], ["Ba", "8n", 0.2377, 0.2372, 0], ["Sr", "4j", 0.5, 0, 0.2487], ["Ir", "2a", 0, 0, 0]], "relaxed_in": "r²SCAN", "starting_structure": "a calculated one from the Alexandria database"}, "values": {"log_moment_slope_with_log_volume": 0.5, "hydrostatic_bulk_modulus_GPa": 9.8}, "ground_state": {"method": "r²SCAN", "program": "dft", "energy_above_hull_meV_per_atom": 0, "magnetic_order": "ferromagnetic", "kind_of_order_is_decided_in_this_method": false}, "notes_on_the_results": {"notes": ["With 2% less and more volume (steps of 0.02 in ln V), and the shape and atoms relaxed, in the same magnetic order, the pressure changes by +0.20 and −0.19 GPa, which is a bulk modulus of 9.8 GPa. Each 1% of volume changes a by 0.34%, b by 0.35% and c by 0.30%.", "The integral of the spin density's size, which is 0.29 μB per atom, changes by −0.89% when squeezed and by +1.13% when stretched, so d ln m/d ln V is 0.50. The net moment changes by +0.021 and −0.027 μB per formula unit.", "Its elastic constants didn't settle whether the structure is mechanically stable, and these results are for it with its symmetry kept.", "The remaining notes are on the crystal's structure and ground state.", "The crystal's relaxation moved far from the starting structure.", "The crystal's structure is within 0.1 Å of space group I4/mmm.", "The magnetic order is undecided, since no order with opposed spins was tried."]}, "run_times": {"this_property": ["r²SCAN relaxation in a fixed cell, 8 runs (9 atoms, 192 k-points, spin-polarised): from 63 s (1 step) to 3.6 min (3 steps) on 16 vCPUs (Intel Xeon), summing to 15 min."]}}